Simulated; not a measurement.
{"material": "amorphous Hf₅₃Ti₁₉Ta₁₈Zr₁₀ oxide", "nominal_atomic_percent": {"Hf": 17.15, "O": 67.64, "Ta": 5.83, "Ti": 6.15, "Zr": 3.24}, "how_its_cells_were_made": "The learned potential PET-MAD-S 1.6 cooled 6 melts of about 100 atoms (starting temperature 3800 to 4400 K) at 85 to 96 K/ps, with its pressure corrected to DFT's, to 45% of their starting temperature, and then to 300 K in a few ps. VASP, in r²SCAN+rVV10 without spin, then relaxed each glass's atoms and volume at 0 K. Springs kept the hot anions from pairing. So fast a quench leaves more disorder than a real glass has, and the composition may really crystallise or unmix.", "cell": "Number 1 of 6. One cell's values scatter about the glass's.", "atoms_in_the_cell": {"Hf": 17, "O": 67, "Ta": 6, "Ti": 6, "Zr": 3}, "structure": {"method": "A learned potential's quench, last relaxed in r²SCAN+rVV10 by our DFT code.", "cubic_cell_side_angstrom": 10.907, "positions_angstrom": {"Hf": [[0.94, 4.98, 6.34], [3.0, 8.25, 6.15], [8.13, 9.9, 3.22], [3.48, 2.75, 5.65], [8.8, 5.22, 5.2], [6.71, 3.02, 10.61], [1.79, 0.96, 0.36], [9.05, 7.49, 7.53], [9.33, 10.77, 6.38], [5.8, 5.58, 6.36], [5.85, 10.57, 5.12], [9.42, 0.62, 0.04], [2.47, 0.34, 3.55], [10.05, 3.62, 1.22], [1.11, 8.81, 1.15], [4.44, 8.79, 0.08], [10.39, 6.38, 10.25]], "O": [[0.05, 10.21, 10.62], [6.03, 0.26, 7.37], [2.4, 9.59, 10.52], [10.79, 10.81, 7.94], [1.4, 6.94, 5.72], [3.62, 1.58, 7.56], [10.23, 6.39, 4.23], [10.31, 3.8, 5.33], [8.31, 9.39, 7.85], [1.66, 5.54, 8.07], [8.76, 10.8, 1.6], [3.07, 5.22, 2.03], [5.39, 1.7, 5.45], [7.77, 9.98, 5.33], [6.16, 5.84, 8.31], [1.74, 9.43, 4.74], [6.68, 0.42, 3.33], [9.22, 3.04, 3.01], [1.71, 3.1, 6.93], [1.16, 10.54, 2.1], [9.29, 5.48, 0.91], [10.25, 7.82, 0.73], [3.34, 4.76, 9.82], [2.31, 10.23, 7.38], [7.77, 8.05, 2.19], [3.13, 8.57, 1.65], [4.04, 6.55, 6.87], [5.54, 5.81, 4.4], [7.9, 5.82, 3.41], [10.73, 7.83, 8.78], [2.34, 2.95, 0.88], [9.96, 8.8, 3.31], [0.68, 4.43, 2.26], [5.64, 10.05, 1.08], [4.87, 3.84, 6.64], [3.47, 2.41, 3.59], [0.31, 4.45, 10.45], [1.55, 6.69, 0.02], [4.7, 10.14, 9.36], [10.8, 1.38, 6.1], [0.0, 1.82, 0.73], [5.07, 7.12, 1.81], [7.34, 4.02, 6.06], [2.51, 8.0, 8.21], [4.55, 9.5, 6.34], [4.47, 7.07, 9.94], [4.32, 10.63, 3.74], [7.67, 6.68, 6.18], [6.2, 8.71, 4.05], [9.53, 0.39, 4.26], [1.67, 1.17, 9.26], [1.25, 7.48, 2.81], [7.74, 0.55, 9.87], [2.31, 4.37, 4.77], [6.57, 8.37, 10.16], [1.0, 2.04, 3.42], [8.52, 6.59, 9.3], [10.17, 8.74, 6.08], [2.39, 1.01, 5.5], [6.35, 2.73, 8.69], [8.62, 2.69, 0.08], [6.54, 4.96, 0.02], [8.17, 1.53, 6.65], [3.37, 0.66, 1.6], [5.73, 2.01, 1.02], [10.02, 5.8, 6.83], [3.64, 7.55, 4.3]], "Ta": [[1.43, 1.2, 7.31], [6.29, 7.08, 3.22], [2.12, 4.77, 0.26], [6.53, 2.42, 6.86], [10.28, 2.14, 4.27], [0.33, 8.13, 4.59]], "Ti": [[5.23, 0.56, 2.05], [6.49, 6.45, 9.89], [2.26, 3.73, 3.0], [3.18, 7.06, 2.7], [3.24, 6.32, 8.59], [4.16, 10.8, 7.75]], "Zr": [[6.82, 10.03, 9.03], [1.06, 9.43, 8.91], [9.41, 6.89, 2.39]]}}, "density": {"method": "The volume that VASP's r²SCAN+rVV10 gave after the learned potential's quench.", "known_error": "It was 4% from the measured density (root mean square) in 45 oxide glasses and dense films.", "g_per_cm3": 7.36}, "thermal_conductivity": {"method": "Calculated by the harmonic theory of Allen and Feldman, in r²SCAN+rVV10 without spin, by our plane-wave PAW DFT code. That relaxed the cell's atoms again at its volume, to 0.003 eV/Å, and found its force constants by perturbation theory, at 500 eV and Γ. They were interpolated to 4×4×4 wavevectors, with the long-ranged forces of the Born charges. A mode's diffusivity sums its couplings to the others by the heat flux, and we gave that sum's delta function a Gaussian's standard deviation of 1.1 meV, which is four spacings of the lower half of the modes. The modes have Bose–Einstein statistics, and the structure is frozen at every temperature. Anharmonicity, the long free paths of sound waves, any electrons' heat and a film's interfaces are left out.", "known_error": "It usually reads low, and it failed its check on films. For about 55 bulk oxide glasses at room temperature, it gave a median 0.8 of the measured value, and 0.65 to 1.1 for eight in ten. About a quarter of those were measured as diffusivities, which we multiplied by our own heat capacities. For 19 oxide and nitride films the median was 0.8 too, but that range was 0.5 to 1.6, and it predicted the changes between one laboratory's films no better than assuming none. In–Zn and In–Ga–Zn oxides read 0.45 to 0.75, and no oxide of Hf or Zr could be checked. Other temperatures are nearly unchecked, and the cold values can be much lower still, as Si₃N₄'s was at 100 K.", "at_300_k_w_per_m_k": 0.725, "along_x_y_and_z_at_300_k_w_per_m_k": [0.732, 0.723, 0.72], "by_temperature_w_per_m_k": {"100 K": 0.348, "150 K": 0.485, "200 K": 0.59, "250 K": 0.668, "300 K": 0.725, "400 K": 0.799, "500 K": 0.841, "600 K": 0.867}}, "dielectric_response": {"method": "Perturbation theory in r²SCAN+rVV10 by our DFT code, on a shifted 2×2×2 mesh, with the ions' part from the harmonic modes at Γ. One soft mode can dominate that part in a cell.", "known_error": "These weren't themselves checked against measurements. In 356 oxide cells both constants were a median 2% above those of a method in VASP, whose static constant erred by about 25% against measured oxides. That one was 1.6 to 1.8 times too high for five of nine films with much La or Zr, and only 0.4 to 0.6 of the four highest measured constants, those of Nb₂O₅, SrTa₂O₆, LaLuO₃ and a bismuth borate.", "electronic_dielectric_constant": 4.31, "static_dielectric_constant": 19.1, "mean_born_charges_e": {"Hf": 5.19, "O": -2.47, "Ta": 5.7, "Ti": 4.72, "Zr": 4.82}}, "run_times": ["r²SCAN+rVV10 relaxation, perturbation theory with a field and Allen–Feldman sums in our DFT code (99 atoms): 703 s on 16 vCPUs (AMD EPYC)."]}